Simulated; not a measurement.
{"formula": "Li4MgSeO6", "space_group": "C2", "property": "orbital make-up of the electronic states", "method": {"name": "r²SCAN, with Löwdin's projections of the states", "program": "our DFT code", "known_error": "In our tests on 61 crystals, our DFT code and VASP agreed within 0.05 eV on a centre and 1 point on a share nine times in ten, but another choice of orbitals often changes a share by 10 to 60% of itself, and typically moves a centre by 0.1 eV, or by 0.3 for an early metal's d and 0.7 for a metal's p."}, "notes": ["Our DFT code projects the states on free atoms' orbitals, made orthogonal by Löwdin's method, and our own script averages over energy, so counts and shares are approximate.", "A shell's centre is the mean energy of the middle 80% of its filled states, over all its element's atoms, and its marks are the means around their 10% and 90% points. Its count includes its share of the bonds, so a formally empty shell has one too.", "What a shell has below the lowest energy that is counted, as in the 2s bands of N, O and F, is left out, so its count can be short.", "Energies are from the valence-band top, and states are counted down to −12 eV. A shell may have gaps between its marks, so its centre is a mean and needn't be a level. Weight in a distant band can pull a mark far out, and the centre too.", "The shares of the highest filled and the lowest empty state are means over any states that are degenerate with them. Those within 0.3 eV can differ, since a flatter band nearby can outweigh that state.", "These states are calculated without spin–orbit coupling, which would split Se 4p.", "The remaining notes are on the crystal's structure and ground state.", "The gap in r²SCAN is typically 20 to 30% too narrow, by our tests."], "caution": "Some of these results are doubtful; see the notes after them.", "structure": {"cell": {"a": 5.032, "b": 8.714, "c": 5.015, "beta": 109.86}, "sites": [["Li", "2a", 0, 0, 0], ["Li", "2a", 0, 0.3129, 0], ["Li", "2a", 0, 0.6689, 0], ["Li", "2b", 0, 0.8288, 0.5], ["Mg", "2b", 0, 0.4943, 0.5], ["Se", "2b", 0, 0.1612, 0.5], ["O", "4c", 0.2167, 0.3108, 0.7264], ["O", "4c", 0.2222, 0.1591, 0.2837], ["O", "4c", 0.2258, 0.0164, 0.7261]], "relaxed_in": "r²SCAN", "starting_structure": "a calculated one from the Open Quantum Materials Database"}, "values": {"filled_shells": {"Se 4p": {"electrons_per_atom": 1.4, "centre_eV": -5.81, "lower_mark_eV": -6.1, "upper_mark_eV": -5.3}, "O 2p": {"electrons_per_atom": 5.2, "centre_eV": -2.08, "lower_mark_eV": -5.4, "upper_mark_eV": -0.4}}, "shares_within_0.3_eV_of_the_valence_band_top_percent": {"O 2p": 99, "the rest": 1}, "shares_within_0.3_eV_of_the_conduction_band_bottom_percent": {"O 2p": 49, "the rest": 51}, "shares_of_the_highest_filled_state_percent": {"O 2p": 99, "the rest": 1}, "shares_of_the_lowest_empty_state_percent": {"O 2p": 45, "the rest": 55}}, "ground_state": {"method": "r²SCAN", "program": "our DFT code", "energy_above_hull_meV_per_atom": 0, "magnetic_order": "none"}, "notes_on_the_results": {"notes": ["The rest of the states lies in shells that aren't named, such as most elements' outer s, or in no orbital, as between the atoms. At the conduction-band bottom it is so large that the named shells are a poor description. Most metals' empty p shells aren't projected on, so their neighbours' counts and shares take in part of that weight."]}, "run_times": {"this_property": ["Our DFT code, r²SCAN single point with density of states (12 atoms, 6×6×6 k-mesh, 2,028-point k-mesh for the density of states): 19 s on 16 vCPUs (AMD EPYC)."]}}